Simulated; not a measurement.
{"material": "amorphous Ge₄₇Se₅₃", "family": "infrared chalcogenide glasses", "design": {"base": "Ge", "second": "Se", "second_percent": 53, "third": null, "third_percent": 0, "fourth": null, "fourth_percent": 0}, "nominal_atomic_percent": {"Ge": 47.0, "Se": 53.0}, "method": "One cell of this glass, which learned potentials quenched from the melt and DFT then relaxed. One cell's values scatter about the glass's. The melts were cooled under a load, which was chosen to bring six trial glasses near their measured densities. So fast a quench leaves more disorder than a real glass has, and the composition may really crystallise or unmix. VASP then calculated the cells in r²SCAN+rVV10 at one k-point, without spin. A cell counts as relaxed if no force is over 0.15 eV/Å. A learned potential proposes how the ions follow a strain or a field, and directions in which it slides are pinned. That can leave one cell's modulus a fifth too high. The moduli are Voigt's averages, an upper bound. Neighbours are counted within 0.4 Å of the sum of their covalent radii but not across four-membered rings, and their means are over the atoms. The mean bond length averages each kind of bond's median. The formation energy is from the elements' crystals and molecules, whose runs had their own cutoff and k-meshes, with no correction. The electrons' responses are plain r²SCAN's. The spectrum is of independent electrons on a finer mesh, with the empty bands raised by HSE06's shift. Tauc's line is fitted where α is 100,000 to 400,000 per cm. The index is at 1550 nm, from that spectrum alone. The index leaves out the defects' absorption, below the Tauc gap or under 0.25 eV in r²SCAN. A nearly gapless cell's index can be a fifth from the others'.", "check_against_measurements": {"summary": "Against measurements on chalcogenide films and glasses, this method's mean error, and its root-mean-square error in a change, were: density 3% low and 4% (32 cases, and 1 with no value); Young's modulus 14% low and 20% (32 cases); index 7% high and 11% (18 cases); dielectric constant κ 4% high and 24% (8 cases, and 2 with no value); Tauc gap 22% low and 29% (27 cases). Over amorphous materials of all sorts, they were 1% high and 2% for 50 bond lengths, and 1% high and 13% for 53 coordination numbers. Between like materials the Tauc gap did no better than predicting no change. There were too few cases to judge dielectric constant κ. No formation energy or thermal conductivity was compared.", "properties": {"density": {"bar": "met", "least_change_taken_as_resolved": "10%"}, "Young's modulus": {"bar": "missed, with an error in a change of 20%, against a bar of 13% and 44% for predicting no change", "least_change_taken_as_resolved": "22%"}, "refractive index": {"bar": "missed, with an error in a change of 11%, against a bar of 3.5% and 22% for predicting no change", "least_change_taken_as_resolved": "13%"}, "mean bond length": {"bar": "missed, with an error in a change of 2.7% among films, against a bar of 2% and 22% for predicting no change", "least_change_taken_as_resolved": "4%"}, "mean coordination number": {"bar": "missed, with an error in a change of 13% (15% among films), against a bar of 10% and 69% for predicting no change", "least_change_taken_as_resolved": "17%"}}, "failed": {"Tauc gap, between like materials": "an error in a change of 29%, against a bar of 9% and 24% for predicting no change"}}, "atoms_in_the_cell": {"Ge": 47, "Se": 53}, "density_g_per_cm3": 4.685, "youngs_modulus_gpa": 28.91, "mean_coordination": 2.94, "mean_bond_length_angstrom": 2.468, "formation_energy_ev_per_atom": -0.145, "bulk_modulus_gpa": 20.707, "shear_modulus_gpa": 11.406, "failures": [], "structure_from_the_learned_potential": {"cubic_cell_side_angstrom": 13.9, "positions_angstrom": {"Ge": [[10.355, 5.622, 12.113], [9.246, 8.058, 11.469], [4.602, 2.16, 11.865], [5.964, 9.623, 4.866], [7.281, 2.502, 1.569], [8.662, 1.539, 7.098], [7.932, 10.204, 8.002], [4.47, 1.087, 3.408], [12.819, 13.006, 7.472], [2.289, 11.816, 7.0], [6.788, 2.929, 7.893], [0.099, 4.335, 10.811], [7.267, 5.921, 8.213], [8.725, 0.531, 4.77], [4.82, 9.473, 11.948], [9.385, 12.113, 7.669], [2.819, 2.117, 5.304], [11.898, 8.906, 13.818], [9.003, 8.513, 6.601], [5.806, 10.861, 6.994], [10.353, 11.794, 11.079], [4.723, 2.547, 9.223], [3.877, 12.799, 10.902], [4.047, 6.267, 6.891], [11.631, 1.268, 11.247], [11.455, 5.95, 2.295], [1.796, 7.812, 7.641], [11.951, 1.205, 8.729], [5.622, 6.461, 0.13], [5.614, 13.44, 0.367], [1.594, 0.831, 9.419], [13.015, 11.908, 1.406], [0.845, 5.37, 3.28], [1.113, 12.983, 3.541], [12.131, 6.99, 5.505], [12.596, 7.653, 9.131], [12.201, 3.287, 4.888], [4.901, 11.105, 1.097], [10.396, 1.985, 3.505], [10.829, 12.84, 0.408], [2.017, 9.626, 3.957], [10.913, 3.095, 13.817], [4.447, 4.344, 0.798], [4.062, 6.45, 10.79], [8.381, 8.744, 13.795], [6.459, 13.428, 4.125], [1.88, 6.88, 13.526]], "Se": [[0.116, 2.612, 8.734], [11.154, 9.126, 5.778], [6.39, 6.571, 11.775], [3.448, 0.873, 7.97], [6.799, 10.541, 13.361], [11.36, 9.464, 11.54], [10.591, 5.306, 4.915], [9.178, 3.723, 2.338], [12.256, 6.575, 13.554], [0.662, 12.565, 9.249], [2.297, 0.841, 11.675], [7.904, 9.815, 10.311], [6.638, 4.701, 6.274], [13.115, 11.603, 3.811], [5.621, 7.598, 8.418], [2.527, 6.322, 1.989], [13.081, 3.973, 2.328], [3.291, 11.325, 12.785], [11.394, 11.32, 8.74], [0.038, 9.853, 0.459], [3.958, 1.123, 1.01], [12.349, 13.024, 12.164], [3.056, 4.789, 12.602], [3.49, 4.634, 8.942], [5.963, 2.995, 3.471], [1.018, 8.066, 9.915], [6.681, 3.526, 13.475], [0.904, 9.749, 6.368], [0.704, 0.953, 4.939], [6.912, 11.188, 3.273], [1.896, 4.492, 5.171], [7.586, 7.852, 4.842], [13.211, 2.601, 12.472], [8.828, 0.078, 9.008], [13.367, 7.428, 3.498], [6.017, 13.178, 6.538], [10.684, 2.832, 7.459], [11.596, 1.11, 1.517], [1.065, 13.302, 1.212], [10.136, 12.6, 5.462], [13.633, 6.26, 7.204], [5.984, 0.002, 11.891], [4.126, 8.295, 4.321], [7.545, 7.134, 1.38], [7.763, 0.2, 1.332], [9.466, 6.753, 8.089], [11.801, 5.318, 10.104], [3.984, 8.306, 0.118], [9.547, 1.828, 12.165], [3.918, 10.415, 8.306], [10.15, 9.511, 1.386], [3.141, 11.882, 4.154], [7.611, 4.182, 9.774]]}}, "structure_relaxed_by_dft": {"cubic_cell_side_angstrom": 13.913, "positions_angstrom": {"Ge": [[10.493, 5.466, 12.497], [9.021, 7.955, 11.398], [4.771, 2.358, 11.598], [6.003, 9.62, 4.867], [7.289, 2.505, 1.639], [8.751, 1.599, 7.059], [7.856, 10.222, 8.035], [4.629, 1.075, 3.614], [12.848, 12.935, 7.579], [2.079, 11.727, 6.876], [6.78, 2.901, 7.74], [0.191, 4.205, 10.873], [7.158, 5.921, 8.302], [8.805, 0.541, 4.759], [4.926, 9.508, 11.789], [9.352, 12.11, 7.646], [2.875, 2.235, 5.337], [11.871, 8.928, 13.799], [8.955, 8.471, 6.753], [5.763, 10.868, 6.975], [10.348, 11.708, 11.189], [4.697, 2.42, 8.989], [4.158, 12.969, 10.737], [4.021, 6.259, 6.831], [11.723, 1.145, 11.287], [11.334, 6.111, 2.376], [1.748, 7.662, 7.618], [11.932, 1.144, 8.763], [5.522, 6.551, 0.156], [5.602, 13.573, 0.376], [1.612, 0.802, 9.336], [13.084, 11.888, 1.421], [0.783, 5.588, 3.243], [1.209, 13.023, 3.546], [12.061, 6.928, 5.619], [12.56, 7.524, 9.21], [12.266, 3.373, 4.842], [4.695, 11.27, 0.86], [10.52, 1.989, 3.473], [10.908, 12.874, 0.429], [2.057, 9.606, 3.908], [11.003, 3.055, 13.76], [4.384, 4.436, 0.9], [4.007, 6.391, 10.773], [8.303, 8.778, 13.761], [6.569, 13.373, 4.125], [1.807, 6.945, 13.355]], "Se": [[0.093, 2.579, 8.741], [11.135, 9.071, 6.016], [6.321, 6.488, 11.796], [3.361, 0.709, 7.737], [6.745, 10.625, 13.34], [11.298, 9.324, 11.515], [10.518, 5.254, 5.004], [9.346, 3.649, 2.108], [12.382, 6.592, 13.809], [0.594, 12.599, 9.445], [2.54, 0.967, 11.523], [7.897, 10.041, 10.366], [6.671, 4.798, 6.266], [13.207, 11.647, 3.837], [5.551, 7.641, 8.466], [2.331, 6.643, 1.88], [13.027, 4.145, 2.345], [3.381, 11.437, 12.55], [11.339, 11.296, 8.811], [0.027, 9.85, 0.424], [3.939, 1.152, 1.276], [12.449, 12.932, 12.262], [3.03, 4.755, 12.666], [3.511, 4.564, 8.885], [6.17, 2.973, 3.657], [0.964, 8.043, 9.896], [6.581, 3.584, 13.622], [0.824, 9.538, 6.293], [0.774, 1.126, 4.7], [6.931, 11.146, 3.248], [1.999, 4.706, 5.007], [7.639, 7.844, 4.902], [13.349, 2.459, 12.522], [8.868, 0.117, 8.95], [13.223, 7.556, 3.605], [6.108, 13.171, 6.544], [10.73, 2.893, 7.583], [11.792, 1.132, 1.521], [1.22, 13.135, 1.186], [10.202, 12.608, 5.474], [13.579, 6.09, 7.269], [6.089, 0.174, 11.925], [4.174, 8.267, 4.285], [7.389, 7.293, 1.442], [7.764, 0.194, 1.386], [9.392, 6.713, 8.266], [11.804, 5.175, 10.412], [3.899, 8.393, 13.841], [9.623, 1.715, 12.242], [3.81, 10.471, 8.206], [10.108, 9.557, 1.326], [3.185, 11.883, 4.346], [7.467, 4.072, 9.765]]}}, "run_times": ["melt and quench on a learned NEP in LAMMPS, and an anneal on PET-MAD-S 1.6, 6 runs (100 atoms): 844 to 1,565 s each on 4 vCPUs (AMD EPYC).", "r²SCAN+rVV10 relaxation in VASP, 6 runs (100 atoms): 319 to 1,264 s each on 16 vCPUs (AMD EPYC, Intel Xeon).", "r²SCAN response to a field in VASP, 4 runs (100 atoms): 2,264 to 3,148 s each on 16 vCPUs (AMD EPYC).", "r²SCAN+rVV10 force constants in VASP, 4 runs (100 atoms): 411 to 595 s each on 16 vCPUs (AMD EPYC, Intel Xeon).", "r²SCAN+rVV10 elastic constants in VASP, 6 runs (100 atoms): 568 to 1,225 s each on 16 vCPUs (AMD EPYC, Intel Xeon).", "HSE06 levels in VASP, 4 runs (100 atoms): 133 to 157 s each on 16 vCPUs (AMD EPYC, Intel Xeon).", "r²SCAN optical spectrum in VASP, 4 runs (100 atoms): 314 to 632 s each on 16 vCPUs (AMD EPYC, Intel Xeon)."]}